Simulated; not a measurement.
{"formula": "CuNi5Br12", "space_group": "C2/m", "property": "orbital make-up of the electronic states", "method": {"name": "r²SCAN+U+rVV10 (U = 3 eV on Cu and 2.4 eV on Ni), with Löwdin's projections of the states", "program": "our DFT code", "known_error": "In our tests on eleven compounds of Cr to Ni, VASP's U, which acts on other orbitals than our DFT code's, gave the d states 1 to 9 points more of the valence edge, in one made the lowest empty state another band's, and moved the d states' centre up by up to 0.4 eV and the anion's p down by up to 0.6 in the five where those were compared, while another choice of orbitals often changes a share by 10 to 60% of itself."}, "notes": ["Our DFT code projects the states on free atoms' orbitals, made orthogonal by Löwdin's method, and our own script averages over energy, so counts and shares are approximate.", "A shell's centre is the mean energy of the middle 80% of its filled states, over all its element's atoms, and its marks are the means around their 10% and 90% points. Its count includes its share of the bonds, so a formally empty shell has one too.", "Energies are from the valence-band top, and states are counted down to −12 eV, or −17 for Br 4p. A shell may have gaps between its marks, so its centre is a mean and needn't be a level. Weight in a distant band can pull a mark far out, and the centre too.", "The U lowers the filled states of the shell that it acts on and raises the empty ones, so these figures depend on its size.", "The shares of the highest filled and the lowest empty state are means over any states that are degenerate with them. Those within 0.3 eV can differ, since a flatter band nearby can outweigh that state.", "The rest of the states lies in shells that aren't named, such as most elements' outer s, or in no orbital, as between the atoms. Most metals' empty p shells aren't projected on, so their neighbours' counts and shares take in part of that weight.", "These states are calculated without spin–orbit coupling, which would split Br 4p.", "The remaining notes are on the crystal's structure and ground state.", "In our tests on five chlorides and bromides, the gap in r²SCAN with a U was up to 1.5 eV too narrow.", "r²SCAN+U+rVV10 can choose the wrong magnetic order, or give one to a crystal that really has none.", "Where Cu is beyond divalent, the gap and the moments can be false: r²SCAN with a U gave both to LaCuO₃, whose films are paramagnetic metals (Wang et al., arXiv:2504.07369, 2025)."], "caution": "The crystal's structure or ground state is in some doubt; see the notes after the results.", "values": {"filled_shells": {"Cu 3d": {"electrons_per_atom": 9.5, "centre_eV": -3.59, "lower_mark_eV": -4.9, "upper_mark_eV": -1.9}, "Ni 3d": {"electrons_per_atom": 8.3, "centre_eV": -3.59, "lower_mark_eV": -5.4, "upper_mark_eV": -1.9}, "Br 4p": {"electrons_per_atom": 5.5, "centre_eV": -2.32, "lower_mark_eV": -4.6, "upper_mark_eV": -0.6}}, "shares_within_0.3_eV_of_the_valence_band_top_percent": {"Br 4p": 83, "Cu 3d": 11, "Ni 3d": 5, "the rest": 1}, "shares_within_0.3_eV_of_the_conduction_band_bottom_percent": {"Br 4p": 51, "Cu 3d": 46, "Ni 3d": 1, "the rest": 2}, "shares_of_the_highest_filled_state_percent": {"Br 4p": 82, "Cu 3d": 16, "Ni 3d": 2, "the rest": 1}, "shares_of_the_lowest_empty_state_percent": {"Cu 3d": 49, "Br 4p": 48, "Ni 3d": 1, "the rest": 2}, "other_spins_edge_below_the_valence_band_top_eV": 0.1, "other_spins_edge_above_the_conduction_band_bottom_eV": 1.77, "top_and_bottom_have_opposite_spins": false}, "structure": {"cell": {"a": 6.308, "b": 11.055, "c": 12.381, "beta": 99}, "sites": [["Cu", "2a", 0, 0, 0], ["Ni", "2d", 0, 0.5, 0.5], ["Ni", "4g", 0, 0.3305, 0], ["Ni", "4h", 0, 0.1665, 0.5], ["Br", "4i", 0.1302, 0, 0.383], ["Br", "4i", 0.2866, 0, 0.8869], ["Br", "8j", 0.1306, 0.3336, 0.3832], ["Br", "8j", 0.2112, 0.1706, 0.1197]], "relaxed_in": "r²SCAN+U+rVV10 (U = 3 eV on Cu and 2.4 eV on Ni)", "starting_structure": "a calculated one from the Alexandria database"}, "ground_state": {"method": "r²SCAN+U+rVV10", "program": "our DFT code", "energy_above_hull_meV_per_atom": 11, "magnetic_order": "ferrimagnetic"}, "notes_on_the_results": {"notes": ["The remaining notes are on the crystal's structure and ground state.", "The electrons with a U may settle in several states, and this is the lowest that a search found in this cell."]}, "run_times": {"this_property": ["Our DFT code, r²SCAN+U+rVV10 single point with density of states (18 atoms, 108 k-points, 500-point k-mesh for the density of states, spin-polarised): 2.6 min on 16 vCPUs (Intel Xeon)."]}}